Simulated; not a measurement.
{"formula": "Sr4CaAu2O8", "space_group": "I4/mmm", "property": "electronic permittivity and Born charges", "method": {"name": "HSE06 perturbation theory, with the ions held, on the structure from r²SCAN", "program": "dft", "known_error": "In our tests of HSE06 on 19 crystals without moments, the electronic permittivity was typically 2% from the measured one, and at worst 35% too low."}, "notes": ["The indices and the reflectance, at normal incidence, hold well below the gap and above the vibrations, and the polarisability is by Clausius and Mossotti's relation. A single permittivity is a mean over directions, and the single index and the reflectance follow from the mean electronic permittivity. The principal indices are listed lowest first, and the birefringence is their spread.", "Tensors have x along a and y in the plane of a and b, and a Born tensor is that of the atom at its site's listed position, with a row for each direction of the field.", "The structure's stability wasn't tested in HSE06.", "The values leave out spin–orbit coupling.", "The remaining notes are on the crystal's structure and ground state.", "In our tests on compounds of Rh, Ir, Pd, Pt or Au with oxygen or a halogen, the gap in r²SCAN was typically 30 to 50% narrower than HSE06's, which may itself be too wide."], "structure": {"cell": {"a": 8.222, "c": 6.491}, "sites": [["Sr", "8h", 0.2765, 0.2765, 0], ["Ca", "2a", 0, 0, 0], ["Au", "4d", 0, 0.5, 0.25], ["O", "16n", 0, 0.2533, 0.2351]], "relaxed_in": "r²SCAN", "starting_structure": "a calculated one, made by putting other elements into a structure from the Materials Project or the Crystallography Open Database and relaxing it with the learned potential PET-OMat"}, "values": {"electronic_permittivity": 4.09, "refractive_index": 2.02, "principal_refractive_indices": [1.925, 2.071, 2.071], "birefringence": 0.146, "reflectance_below_the_gap": 0.115, "electronic_polarisability_Å3_per_formula_unit": 26.6, "electronic_permittivity_tensor": [[4.29, 0, 0], [0, 4.29, 0], [0, 0, 3.71]], "born_charges_e": [{"site": "Sr", "mean": 2.5, "tensor": [[2.38, -0.99, 0], [-0.99, 2.38, 0], [0, 0, 2.74]]}, {"site": "Ca", "mean": 3.16, "tensor": [[3.5, 0, 0], [0, 3.5, 0], [0, 0, 2.47]]}, {"site": "Au", "mean": 1.38, "tensor": [[2.09, 0, 0], [0, 2.09, 0], [0, 0, -0.04]]}, {"site": "O", "mean": -1.99, "tensor": [[-1.68, 0, 0], [0, -2.62, -0.16], [0, -0.12, -1.67]]}]}, "ground_state": {"method": "r²SCAN", "program": "dft", "energy_above_hull_meV_per_atom": 42, "magnetic_order": "none"}, "run_times": {"this_property": ["HSE06 single point (15 atoms, 3×3×3 k-mesh): 15 s on 16 vCPUs (Intel Xeon).", "HSE06 DFPT permittivity and Born charges with their ground state (15 atoms, 3×3×3 k-mesh, further k-points of its own for the field's response): 41 s on 16 vCPUs (AMD EPYC).", "Together these used 15 vCPU-minutes."]}}